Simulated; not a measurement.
{"formula": "VF4", "space_group": "P2_1/c", "property": "altermagnetism and spin splitting", "method": {"name": "r²SCAN+U+rVV10 (U = 1 eV on V)", "program": "dft", "known_error": "Its classing of a given order agreed with a second analysis for all 137 antiferromagnets in our tests, and r²SCAN overstated the largest splitting by 40% in the one metal that we set against photoemission (Yang et al., arXiv:2405.12575)."}, "notes": ["In the calculated order, spins are opposed in all of the V–V pairs at 3.63 Å and in none at 4.93 Å. The real crystal's pattern can be another.", "A mean splitting is over a k-mesh with points where symmetry allows no splitting, which in our tests made it typically 5% too low, and can hide most of a small one.", "The remaining notes are on the crystal's structure and ground state.", "In our tests on five chlorides and bromides, the gap in r²SCAN with a U was up to 1.5 eV too narrow. We have tested no fluoride, whose gap may be several eV too narrow.", "r²SCAN+U+rVV10 can choose the wrong magnetic order, or give one to a crystal that really has none.", "A U can give moments to a compound with one d electron that really has none, as it does the metal SrVO₃, and VO₂, whose ions really pair."], "caution": "Some of these results are doubtful; see the notes after them.", "values": {"is_altermagnet": true, "largest_spin_moment_within_a_sphere_μB": 0.75, "wave_type": "d", "mean_splitting_in_the_top_1_eV_of_filled_states_eV": 0.015, "mean_splitting_in_the_bottom_1_eV_of_empty_states_eV": 0.013, "largest_splitting_in_those_filled_states_eV": 0.04, "is_clearly_below_other_sorts_of_order": false, "best_other_order_less_best_altermagnet_meV_per_magnetic_atom": 0.0}, "structure": {"cell": {"a": 5.205, "b": 4.931, "c": 5.333, "beta": 118.09}, "sites": [["V", "2a", 0, 0, 0], ["F", "4e", 0.1056, 0.1878, 0.3516], ["F", "4e", 0.3503, 0.6253, 0.6355]], "relaxed_in": "r²SCAN+U+rVV10 (U = 1 eV on V)", "starting_structure": "a measured one from the Crystallography Open Database"}, "ground_state": {"method": "r²SCAN+U+rVV10", "program": "dft", "energy_above_hull_meV_per_atom": 0, "magnetic_order": "antiferromagnetic"}, "notes_on_the_results": {"notes": ["It is an altermagnet, of d-wave type. No translation or inversion takes one spin's atoms to the other's, but a twofold screw rotation does. So the two spins' bands are split, with a sign that changes across two surfaces through Γ. Of the orders that were searched, the best that isn't an altermagnet lies within 0.5 meV per V of it, which is too close to rank. That compares the best order of each sort on the structure and k-points of the search's rougher runs, and so leaves out what each gains by relaxing. Some planes of its magnetic atoms lie 4.6 Å apart, and with the spins reversed in every other period across those it would be no altermagnet. With no atom moved, that order lies within 0.5 meV per V of it, which is too close to rank. The energy that is given for the best other order counts that one too.", "The splittings leave out spin–orbit coupling, and are between each band and the same band of the other spin at its k-point. The largest splitting found in the top 1 eV of the filled states is 0.040 eV, between −0.13 and −0.09 eV from the valence top, at a point near k = (0.04, 0.25, 0.21). Bands are paired in order of energy, which understates a splitting where they cross. Here k is in the reciprocal axes of the conventional cell.", "The remaining notes are on the crystal's structure and ground state.", "Its volume ends 6% smaller than in the measured structure from which it began. The calculation leaves out thermal and zero-point expansion."]}, "run_times": {"this_property": ["r²SCAN+U+rVV10 single point, 2 runs (spin-polarised): 17 s (20 atoms, 48 k-points) and 18 s (10 atoms, 96 k-points) on 16 vCPUs."]}}